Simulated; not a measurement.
{"formula": "TiAu2Zn", "space_group": "Fm-3m", "property": "surface energy and work function", "of": {"face": "(1 0 0)", "terminations": ["TiZn, with 2 Au at 1.59 Å beneath it as cut", "2 Au, with TiZn at 1.59 Å beneath it as cut"]}, "method": {"name": "r²SCAN on a slab", "program": "dft", "known_error": "In our r²SCAN tests, work functions were 0.2 eV too low on average and up to 0.7 (37 faces of 16 crystals), and five elements' mean surface energies within 21% of measurement; compounds' are untested."}, "notes": ["The surface stress is rough: in our test on one face of a metal, it went from 0.8 to 1.9 N/m with the mesh and the thickness.", "The cut breaks 19.7 Au–Zn (2.76 Å), 19.7 Ti–Au (2.76 Å), 9.8 Au–Au (3.19 Å) and 9.8 Ti–Zn (3.19 Å) bonds per nm², for the two new faces together.", "The slab's two sides differ, so its energy and stress are their means, and any pair of numbers is in the order of the terminations.", "The slab is bare and stoichiometric. A learned potential (PET-OMat) chose its cut and starting positions, from which r²SCAN relaxed it, with its middle held. A reconstruction may have been missed, and no other thickness was tried.", "The values leave out spin–orbit coupling."], "caution": "Some of these results are doubtful; see the notes after them.", "structure": {"cell": {"a": 6.376}, "sites": [["Ti", "4a", 0, 0, 0], ["Au", "8c", 0.25, 0.25, 0.25], ["Zn", "4b", 0.5, 0.5, 0.5]], "relaxed_in": "r²SCAN", "starting_structure": "a calculated one from the Materials Project", "slab": {"atoms": 20, "thickness_A": 15.9, "surface_cell": {"a": 4.51, "b": 4.51, "gamma": 90.0}}}, "values": {"mean_surface_energy_J_per_m2": 1.71, "work_function_eV": [3.91, 4.91], "mean_tensile_surface_stress_averaged_over_directions_N_per_m": 1.8, "outer_atoms_move_out_from_slab_middle_A": [{"Ti": -0.16, "Zn": -0.04}, {"Au": -0.07}]}, "ground_state": {"method": "r²SCAN", "program": "dft", "energy_above_hull_meV_per_atom": 18, "magnetic_order": "none"}, "notes_on_the_results": {"notes": ["Another cut of this face, which the learned potential puts about as low or lower, wasn't calculated to the end or failed a check."]}, "run_times": {"this_property": ["The learned potential PET-OMat, first guess at the structure, which DFT may not use (4 atoms): 8 s on 4 vCPUs (Intel Xeon).", "The learned potential PET-OMat, screening and relaxations of candidate slabs, 3 runs (at most 112 atoms): from 26 s (1 face) to 86 s (8 faces) on 16 vCPUs, summing to 2.4 min.", "r²SCAN relaxation in a fixed cell, 5 runs (cell with vacuum): from 13 s (16 atoms, 64 k-points, 5 steps) to 46 s (40 atoms, 32 k-points, 6 steps) on 16 vCPUs (AMD EPYC), summing to 2.1 min.", "r²SCAN single point, 4 runs (cell with vacuum): from 19 s (20 atoms, 144 k-points) to 54 s (40 atoms, 72 k-points) on 16 vCPUs (AMD EPYC), summing to 2.1 min.", "r²SCAN single point, 6 runs: from 47 s (4 atoms, 3,024 k-points) to 2.2 min (8 atoms, 1,512 k-points) on 4 vCPUs (Intel Xeon), summing to 8.3 min.", "Together these used 2.3 vCPU-hours.", "These runs were for 5 cuts of its faces together."]}}